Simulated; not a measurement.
{"formula": "Zn4MnS5", "space_group": "P3m1", "property": "piezoelectric response", "method": {"name": "r²SCAN, from the Berry phases and stresses of strained cells, the Born charges and the vibrations at Γ, at 0 K, with those charges from Berry phases, and with the electronic permittivity in HSE06, in its magnetic order and averaged over that order's domains", "program": "dft", "known_error": "In our tests of r²SCAN on three crystals like wurtzite, d₃₃ was 2 to 20% from the measured one, and a soft crystal's coefficients, or those whose electrons' and atoms' parts largely cancel, can be much further off; none of those tests was on a magnet."}, "notes": ["Perturbation theory here doesn't take r²SCAN with spin, so the electronic permittivity, on which k² and g rest in part, is HSE06's. In our tests HSE06's electronic permittivity was 5% below the measured one in MnO, and 7 to 25% below PBEsol+U's in four oxides.", "The coefficients are the independent ones of one structural domain, in Voigt's notation, with x along a and y in the plane of a and b. e is for a held strain, and d for a free crystal. Both change sign in the inverted crystal.", "The remaining notes are on the crystal's structure and ground state.", "A non-collinear magnetic order, of which none was calculated, may be lower.", "r²SCAN can choose the wrong magnetic order, or give one to a crystal that really has none."], "caution": "Some of these results are doubtful; see the notes after them.", "structure": {"cell": {"a": 3.822, "c": 31.553}, "sites": [["Zn", "1a", 0, 0, 0], ["Zn", "1a", 0, 0, 0.1974], ["Zn", "1a", 0, 0, 0.3948], ["Zn", "1a", 0, 0, 0.5922], ["Zn", "1a", 0, 0, 0.7961], ["Zn", "1b", "1/3", "2/3", 0.0987], ["Zn", "1b", "1/3", "2/3", 0.2961], ["Zn", "1b", "1/3", "2/3", 0.4936], ["Mn", "1b", "1/3", "2/3", 0.6946], ["Mn", "1b", "1/3", "2/3", 0.8984], ["S", "1a", 0, 0, 0.0741], ["S", "1a", 0, 0, 0.2715], ["S", "1a", 0, 0, 0.469], ["S", "1a", 0, 0, 0.6663], ["S", "1a", 0, 0, 0.8702], ["S", "1b", "1/3", "2/3", 0.1728], ["S", "1b", "1/3", "2/3", 0.3702], ["S", "1b", "1/3", "2/3", 0.5677], ["S", "1b", "1/3", "2/3", 0.7711], ["S", "1b", "1/3", "2/3", 0.975]], "relaxed_in": "r²SCAN", "starting_structure": "a calculated one from the Materials Project"}, "values": {"largest_longitudinal_e_C_per_m2": 0.17, "largest_longitudinal_d_pC_per_N": 2.2, "largest_shear_d_pC_per_N": 4.7, "size_of_hydrostatic_d_pC_per_N": 0.6, "largest_longitudinal_g_mV_m_per_N": 30.6, "largest_thickness_coupling_k2_percent": 0.3, "largest_shear_thickness_coupling_k2_percent": 0.8, "largest_clamped_film_e31f_C_per_m2": 0.2, "largest_harvesting_figure_GPa": 0.57, "e_C_per_m2": {"e15": -0.12, "e22": -0.02, "e31": -0.13, "e33": 0.17}, "d_pC_per_N": {"d15": -4.7, "d22": -0.3, "d31": -1.3, "d33": 2.1}, "elastic_constants_GPa": {"C11": 116, "C12": 55.3, "C13": 46.4, "C33": 142, "C44": 25.0, "C14": 0.3}}, "ground_state": {"method": "r²SCAN", "program": "dft", "energy_above_hull_meV_per_atom": 9, "magnetic_order": "antiferromagnetic"}, "notes_on_the_results": {"notes": ["The longitudinal e is largest in size along c, at +0.17 C/m². Of that, −0.73 comes from the electrons with the atoms held, and +0.90 from the atoms' shifts, which follow the vibration at 274 cm⁻¹ (66% S and 25% Zn, by kinetic energy).", "A plate's most nearly longitudinal thickness vibration has a coupling k² of up to 0.3%, with the plate's normal along c. Along it, the static permittivity with the cell held is 8.3, and the stiffness against stretching is 142 GPa. A shear thickness vibration's k² is up to 0.8%, with the normal along a. Its motion is along (x, y, z) = (0.00, −0.05, 1.00), with an e of 0.12 C/m² in size and a stiffness at zero field of 25.0 GPa. The static permittivity along that normal is 7.9.", "In a film that its substrate holds in the plane, the transverse coefficient e₃₁,f, which is the charge on its faces for a stretch in the plane, is up to 0.20 C/m² in size, with the film's normal along (x, y, z) = (0.00, 0.91, 0.42). With that normal, e₃₁,f is +0.20 C/m² for a stretch along (x, y, z) = (0.00, −0.42, 0.91), against +0.02 for one across that. Of the +0.20, −0.68 comes from the electrons with the atoms held, and +0.88 from the atoms' shifts. The harvesting figure e₃₁,f²/ε is up to 0.57 GPa, with the normal along (x, y, z) = (0.00, 0.91, 0.41), where the film's relative permittivity is 8.0.", "In size, the largest longitudinal d is 2.2 pC/N, along (x, y, z) = (0.00, 0.88, 0.48). The largest voltage coefficient g of a plate with electrodes on its faces, which is d over the free crystal's permittivity, both along its normal, is 30.6 mV m/N, along (x, y, z) = (0.00, 0.88, 0.48). The largest shear coefficient of any cut is 4.7 pC/N in size, with the field along a, and the shear in a plane that contains the field. The hydrostatic coefficient, which is the polarisation that an equal pressure on all sides gives, is 0.6 pC/N in size. For a field along the polar axis, in whichever sense gives the larger result, the least of the three principal strain coefficients is −1.5 pC/N.", "The electrons' and the atoms' parts largely cancel, so e and the figures that follow from it are rough.", "For comparison, the crystal was relaxed again and calculated wholly in PBEsol, with a U of 3.9 eV on Mn. Its volume there is 1.0% smaller. Its gap on the k-mesh is then 2.00 eV. That gives a largest longitudinal e of 0.18 C/m² and d of 2.7 pC/N. That relaxation, and any run in PBEsol with phonons or Berry phases, count in this record's times, but not in its values.", "The remaining notes are on the crystal's structure and ground state.", "In its magnetic order, a distortion strains the crystal by up to 0.2% and shifts atoms by up to 0.02 Å, which is averaged out in the structure that is given.", "Without a U, the gap in r²SCAN of a compound with moments on an open d shell can be several times too narrow."]}, "run_times": {"this_property": ["r²SCAN finite-difference Γ-point phonons with their ground state (40 atoms, 24 k-points, spin-polarised): 33 min on 16 vCPUs (AMD EPYC).", "r²SCAN single point with Berry-phase polarisation, 90 runs (40 atoms, spin-polarised): from 23 s (28 k-points) to 2.8 min (80 k-points) on 16 vCPUs, summing to 2.3 h.", "HSE06 single point (40 atoms, 15 k-points, spin-polarised): 1.9 min on 16 vCPUs (AMD EPYC).", "HSE06 DFPT permittivity and Born charges with their ground state (40 atoms, 15 k-points, further k-points of its own for the field's response, spin-polarised): 80 min on 32 vCPUs (AMD EPYC).", "PBEsol+U single point, 2 runs (40 atoms, spin-polarised): 15 s (18 k-points) and 26 s (48 k-points) on 16 vCPUs (AMD EPYC).", "PBEsol+U relaxation (40 atoms, 18 k-points, spin-polarised, 5 steps): 45 s on 16 vCPUs (AMD EPYC).", "PBEsol+U single point with band energies, 2 runs (40 atoms, 48 k-points, spin-polarised): 41 s (bands at 11 k-points) and 82 s (bands at 37 k-points) on 16 vCPUs (AMD EPYC).", "PBEsol+U DFPT Γ-point phonons, permittivity and Born charges with their ground state (40 atoms, 24 k-points, further k-points of its own for the field's response, spin-polarised): 8.1 min on 16 vCPUs (AMD EPYC).", "PBEsol+U single point with Berry-phase polarisation, 9 runs (40 atoms, 90 k-points, spin-polarised): 37 to 75 s each on 16 vCPUs, summing to 8.0 min.", "Together these used 93 vCPU-hours."]}}